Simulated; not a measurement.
{"film": "ZrAl3", "face": "D0₂₃-ZrAl₃(110)", "precursor": "Zr(CH3)2Cp2", "co_reactants": ["AlH3(N(CH3)3)"], "abbreviations": {"CpH": "cyclopentadiene, C5H6", "Cp": "cyclopentadienyl, C5H5"}, "about": "A calculated cycle of thermal atomic layer deposition (ALD), in growth on one face of the film itself, so it says nothing of nucleation on another material. Its values are calculated, and use a measurement only where they say so. The precursor and the process may never have been tried, and volatility wasn't calculated. * marks an adsorbed species, (g) a gas and (s) a solid. Formulas show which atoms are joined, and no multiple bonds.", "caveat": "In rev-vdW-DF2's tests of this slab with Cl, CO and an adatom, a finer k-mesh than the energies' moved an energy of adsorption by up to 0.03 eV (1.9%), a wider cell (where the site was the same) by 0.01 eV (0.7%), and more held layers by 0.05 eV (3.6%), where the percentages are of those energies' mean size. The film is taken to be this form of the crystal, though it may grow in another, or be amorphous.", "series": ["Thermal ALD on D0₂₃-ZrAl₃(110) with AlH3(N(CH3)3), in which the metal's precursor changes", "Thermal ALD on D0₂₃-ZrAl₃(110) from Zr(CH3)2Cp2, in which the co-reactant changes", "Thermal ALD from Zr(CH3)2Cp2 and AlH3(N(CH3)3), in which the film or its face changes"], "conditions": "Zr(CH3)2Cp2 at 10 Pa for 2 s, then AlH3(N(CH3)3) at 100 Pa for 10 s, each followed by 5 s in vacuum.", "method": {"slab": "The slab was cut from the crystal at rev-vdW-DF2's lattice (a = 4.007, c = 17.296 Å), and is 8.6 Å thick, with its lowest 57% of atoms held and Al outermost. In rev-vdW-DF2 it had the lowest surface energy of 26 endings of 5 low-index faces that aren't polar, each in its smallest cell, at chemical potentials midway between those of the film's equilibria with its two neighbouring solids.", "dft": "Plane-wave PAW DFT in our DFT code. Each adsorbed fragment and each step was calculated alone on a slab about 11 to 14 Å wide. Learned potentials proposed poses and paths, and rev-vdW-DF2 gave the structures and the adsorbates' harmonic vibrations. r²SCAN+rVV10, optB88-vdW and RPBE are single points on those. optB88-vdW is close kin to rev-vdW-DF2, so their agreement shows little. RPBE has no dispersion, and can leave a molecule unbound on those structures, which acts as a false barrier to its landing, so its kinetics means little for bulky precursors.", "network": "The steps were listed by rule: the loss of each ligand, the scissions of small fragments, chosen transfers of H and of ligands, and the ways to volatile products. A step outside that list may be faster. A metal complex or silane that any of our cycles doses is taken only in the pose in which it lands, even where a step makes it on the face. Some have a form that is lower by 0.2 to about 2 eV, so such a step can be far too slow. A larger ligand breaks down only by the one or two routes that a rough search with the learned potential PET-MAD found easiest, and takes H in one order. That choice matters: for one Ru precursor, adding other cycles' carbon fragments cut the growth 7 to 600 times, and the precursor's own deposition thousands of times. The co-reactant by itself runs on all this cycle's steps, which depend on the precursor's ligands, so its own deposit, and whether growth counts as self-limited, can differ greatly between cycles on one face.", "rates": "Harmonic transition-state theory, on the adsorbates' own modes less a saddle's lowest, with those under 50 cm⁻¹ raised to that, and ideal gases with their full entropy. There's no tunnelling, and equivalent paths count once. Diffusion and a molecule's landing in its adsorbed state are assumed to have no barrier. An atom joins or leaves a solid, with no barrier, as a bare adatom. On a flat face a lone one usually lies well above the solid, so the last ligand may leave more easily at a real step or island. A metal atom can also do so with one of the face's O, as at a kink, and in a further run with one halogen. Either can give etching, which may or may not be real. Where DFT's layers of a compound film's own elements, or of Al or Zn, gather into islands, atoms also pass straight between those and the solids, which can speed etching as well as growth, though a step's values are a lone adatom's. Other atoms first have to leave theirs.", "simulation": "Our own mean-field rate equations, with 15 sites a nm² and nothing fitted to measurements, ran from the clean face for up to 100 cycles. Residues can go on building up for thousands, so even a growth that isn't marked as still changing may later fall, or stop. By-products never return, one with a metal, Si or B but no C or H leaves no faster than its vapour pressure in that functional allows (where it isn't also a reactant, and the calculated solids and 100 Pa of O2 can make it up; RPBE's is often many powers of ten above the others', and can give false etching), and the face keeps its structure. In a cycle, residues stay on top and block the face, and a solid that their chemical potentials favour is only noted. The precursor was also run by itself, on the steps that all its cycles on this face share, and once more with its metal's carbides, nitrides, oxides and phosphides free to grow and one atomic layer of the film within reach. Any carbon of its own can also become graphite, with no barrier, in a third such run, and in no other. In those three its own O, and its N except on a nitride, are crowded as its other fragments are. No other solid has a surface of its own, so the model can miss the growth of an oxide that ends a real window. The cycles ended sooner only where they repeated exactly, or were very slow to integrate. Any others are marked as still changing if their deposit varied by over 5% plus 0.005 atoms a nm² in the last 30, unless they swing. A swing's mean can depend on the time steps. The metal and each calculated compound of the film's two elements can grow, with no barrier to nucleation or to mixing, though a bare metal atom reaches a compound only through its pure solid, and one atomic layer of the earlier film can react in each cycle, or in the whole of a reactant's run by itself. Many windows rest on that depth. Bare foreign adatoms that are under 1e-20 a site name no solid, unless the face also holds islands of them, or bare carbon chains.", "crowding": "A fragment's binding weakens as in DFT's layers of it, or of one with the same two or more atoms other than H, and steeply beyond the densest, which a small cell can make too sharp for a large ligand. Any other, and NH3, is raised by the layer's spreading pressure times its van der Waals footprint, and if it's volatile by at most its binding. Any attraction in DFT's layers is left out, unless single atoms gather into islands. A gas with a calculated vapour pressure counts as volatile above 1e-4 Pa, a sharp switch that can itself start or stop the growth. Only this cycle's own layers lend their curves, so another cycle on this face may crowd the same fragment differently. A molecule that may lie on top of the layer takes almost no room, so one that evaporates slowly can pile up past a layer. A metal complex's saddle is raised as its reactants are, and any other by the mean of its two sides. There are no hydrogen bonds between unlike species, so NH3 and H2O are hindered too much. In 5678 of our rev-vdW-DF2 calculations of a fragment or a saddle in a layer of another, made after this rule was chosen, the mean rise was 0.52 eV, and 0.80 eV by this rule, whose mean error was 0.50 eV (77% of the rises' mean size). 40% of those layers were of O, CO, Cl or F, and 75% on pure metals. A full layer can jam, since a step's products need their whole size in it, which can give a false lack of growth. Growth can be very sensitive to those sizes: making one residue 7% smaller cut one cycle's a hundredfold, and giving fragments that differ only in H their own sizes, in place of one, moved some onsets by over 200 K, in several functionals alike. The model also assumes that H crowds only H, that bare metal atoms crowd only each other, that a co-reactant's own O, N, halogen, Si, B, Al or Zn species crowd only each other (but for O beside a halide or oxide precursor), and that all the rest crowd each other. In DFT's layers those groups do crowd each other. The assumption stands in for a real layer's defects and for reactions on top of it, so the groups' amounts can add up to more than a real face holds. One further run has a single group. Where a layer was calculated in two cells, and its lone fragment binds more strongly in the wider one than in the narrower, that gain is left out, as is any smaller repulsion. Once off its Al, the alane's amine is crowded with the precursor's residues, on its own layer's curve, but is raised by at most its binding."}, "checks_against_measurements": ["This model missed our pass mark against published processes (70% of each outcome right, and temperatures within 50 K, better than guessing their median and 75% in order). So did an earlier version, whose cases guided its changes. It ran at its own doses, on flat faces, and is fitted to no case, but wasn't built blind to any. Growth counted, self-limited or not, at any temperature that the paper tried, unless one foreign solid stayed favoured. The figures are rev-vdW-DF2's. Its new cases are too few for a pass. Of 6 processes that grew the metal, it grew it in 3, but all of those are just old cases with one more dose. In 6 that grew an oxide or a nitride, it grew no metal, but nothing else either. For 7 precursors, its temperatures of decomposition were a mean 219 K from the published ones (42% of the absolute temperature; +162 K with its sign), or 120 K (23%; +40 K) if their carbon can become graphite, against 85 K for guessing their median. Many of the published ones are only upper bounds, and one is disputed. On the old cases, which are no test of the changes, it grew the metal in 19 of the 24 that did (RPBE in 4, and rev-vdW-DF2 in 2 if every adsorbate crowds every other), and wrongly in 3 of the 11 that didn't. It was off by 78 K (16%; +58 K) in 18 lowest reported temperatures of growth, against 47 K for guessing, and by 267 K (50%; +255 K) in 8 of decomposition, or 126 K (24%; +37 K) with graphite, against 86 K. Temperatures outside 50 to 650 °C count as those ends, and without graphite 9 of the 15 precursors didn't decompose below 650 °C. Most of the processes that grew the metal burn the ligands of Ru, Rh or Ir, and none confirms the model's growth from a chloride, or of a silicide or an aluminide.", "The model also missed our pass mark on published processes for Co, Cu, Ni, Pt, W and four nitrides, with no silicide or aluminide among them. They were listed beforehand, but the model was then changed after runs on closely related cycles, and a few weren't calculated. In rev-vdW-DF2 it grew the metal in 13 of 15 that did (7 if every adsorbate crowds every other, and 4 in RPBE), though two of those were only a Cu precursor's own decomposition. The count stayed at 13 until more of nitrogen's steps were added, which made it 14, but that came after these results had been seen, so the gain is no test. It grew the metal in just 2 of 12 more that had been set aside as poorer tests. It grew a conducting nitride in 2 of 10 that did, and only from 450 °C. Of 28 that gave an oxide, another nitride or nothing, it wrongly grew the conductor in 11 (4 with that crowding), and nothing in 14. With O₂ or O₃ as the only co-reactant, all 12 processes of Co, Cu, Ni and W really gave oxides, but it gave the metal in 7. It was off by a mean 122 K (23% of the absolute temperature; +89 K with its sign) in 11 lowest reported temperatures of growth, most of all on the nitrides, against 79 K for guessing their median. In 11 temperatures of decomposition, many only bounds and none on Cu or Ni, it was off by 264 K (51%; +264 K), or 135 K (26%; +84 K) with graphite, against 66 K. Those figures count as 650 °C the 2 that didn't grow below that, and the 7 that didn't decompose (1 with graphite).", "Against the tabulated enthalpies of 26 whole reactions of 12 precursors (halides, carbonyls and RuO₄), for each molecule of precursor, the mean absolute error was 1.57 eV (47% of the mean size) in rev-vdW-DF2, 1.59 (47%) in r²SCAN+rVV10, 1.94 (57%) in optB88-vdW and 1.76 (52%) in RPBE. Every one was too far uphill in every method, so the methods' spread doesn't show this error. VASP repeated three of them in all but RPBE, and was a further 0.05 to 0.36 eV uphill (2% to 13% of the error). In rev-vdW-DF2, 93 differences between them of over 0.3 eV (5.1 on average) were 15% off, and 95% had the right sign. So rev-vdW-DF2 missed our pass mark (0.5 eV and 15%). For 3 that burn two precursors' ligands, the mean absolute error was 5.53 eV (8.9% of the mean size) in rev-vdW-DF2, 4.46 (7.1%) in r²SCAN+rVV10, 5.67 (9.1%) in optB88-vdW and 4.88 (7.8%) in RPBE. So rev-vdW-DF2 missed our pass mark (the same).", "Against 15 barriers of small molecules on Ru, Rh, Ir and NiAl, derived from measurements (three are those of functionals that match molecular beams, one of them RPBE), the mean absolute error was 0.41 eV (46% of the mean size) in rev-vdW-DF2, 0.50 (55%) in r²SCAN+rVV10, 0.35 (39%) in optB88-vdW and 0.16 (18%) in RPBE. On average rev-vdW-DF2 put the 7 from the gas 0.56 eV (77%) too low, the 5 splittings on the surface 0.29 eV (31%) too low and the 3 recombinations 0.28 eV (22%) too high. In rev-vdW-DF2, 29 differences between them of over 0.2 eV (0.87 on average) were 58% off, and 86% had the right sign. So rev-vdW-DF2 missed our pass mark (0.2 eV and 25%, with differences under 50% off and 85% right in sign). RPBE met it. Trends between faces are barely tested. No measured case had a halogen, a precursor or a large ligand, or was on Mo or a silicide.", "Against 9 binding energies of H, O and small molecules on Ru, Rh and Ir, derived from measurements, the mean absolute error was 0.33 eV (29% of the mean size) in rev-vdW-DF2, 0.49 (43%) in r²SCAN+rVV10, 0.33 (29%) in optB88-vdW and 0.29 (25%) in RPBE. In rev-vdW-DF2, all of them were too strong. RPBE's error is mostly that of NH₃ and two alkanes, which it binds too weakly or not at all. In rev-vdW-DF2, 7 differences between them of over 0.2 eV (0.61 on average) were 25% off, and 100% had the right sign. So rev-vdW-DF2 missed our pass mark (0.2 eV and 25%, with differences under 50% off and 85% right in sign). Trends between faces are barely tested. No measured case had a halogen, a precursor or a large ligand, or was on Mo or a compound."], "this_network": {"fragments": 86, "steps": {"with a saddle": 129, "with no saddle on their lowest proposed path": 1, "with an estimated top": 4}, "layers": 17}, "how_steps_are_given": "Each functional's list is the reaction energy and the barrier (electronic, in eV), and log10 of the rate constant per second at 200, 300 and 400 °C. All are for the bare face, and count from reactants that lie apart, so crowding changes them. A rate is the constant times each reactant's coverage, and a landing's is for one site at its dose's pressure. The bonds and the prefactor are rev-vdW-DF2's, and the prefactor goes with the electronic barrier at 300 °C. The lists of fastest steps rank only scissions, chosen transfers and desorption, and not additions or most other reverse steps, which may be faster.", "cycle": {"simulation": "rev-vdW-DF2's at 400 °C", "outcome": "the cycles deposit an excess of the co-reactant's metal; the co-reactant by itself, from the clean face, goes on depositing its own metal", "route": "A closed route for one unit of film, which doesn't run at any useful rate. It's pieced together from the commonest steps in any of that simulation's cycles, with a preference for taking up a co-reactant and for ordinary by-products. It builds more of a large ligand than it takes up, by running that ligand's breakdown backwards. That is unlikely to be real, as the listed steps can make few other large molecules.", "net": {"reaction": "Zr(CH3)2Cp2(g) + 27/5 AlH3(N(CH3)3)(g) → ZrAl3(s) + 12/5 AlCp(g) + 27/5 N(CH3)3(g) + 101/10 H2(g)", "electronic energy, and free energy at 200, 300 and 400 °C with each gas at 1 bar, in eV": {"rev-vdW-DF2": [3.37, -3.99, -5.37, -6.75], "r²SCAN+rVV10": [4.49, -2.87, -4.25, -5.63], "optB88-vdW": [4.34, -3.02, -4.39, -5.77], "RPBE": [1.71, -5.65, -7.03, -8.41]}, "agreement": "The functionals agree on the sign at 300 °C, where they differ by up to 2.78 eV, or 53% of its mean size."}, "doses": [{"dose": "Zr(CH3)2Cp2", "sum": "Zr(CH3)2Cp2(g) + 4 Al* → ZrAl3(s) + AlCp(g) + 7/5 cyclo[CCCHCHCH]* + 17/5 H2(g)", "steps": [{"step": "Zr(CH3)2Cp2(g) → Zr(CH3)2Cp2*", "rev-vdW-DF2": [-0.76, 0.0, 3.7, 3.7, 3.6], "r²SCAN+rVV10": [-0.85, 0.0, 3.7, 3.7, 3.6], "optB88-vdW": [-0.83, 0.0, 3.7, 3.7, 3.6], "RPBE": [0.2, 0.2, -4.5, -3.9, -3.4]}, {"step": "Zr(CH3)2Cp2* → Zr(CH3)Cp2* + CH3*", "rev-vdW-DF2": [-0.8, 0.63, 7.1, 8.2, 9.0], "r²SCAN+rVV10": [-0.68, 0.6, 7.4, 8.5, 9.2], "optB88-vdW": [-0.77, 0.6, 7.4, 8.5, 9.2], "RPBE": [-0.49, 0.52, 8.3, 9.2, 9.8], "bonds_at_the_saddle": "Zr–C 3.63 Å", "log10_prefactor": 13.7}, {"step": "Zr(CH3)Cp2* → ZrCp2* + CH3*", "rev-vdW-DF2": [-0.02, 0.48, 7.8, 8.7, 9.3], "r²SCAN+rVV10": [-0.01, 0.54, 7.2, 8.2, 8.9], "optB88-vdW": [0.05, 0.45, 8.1, 9.0, 9.5], "RPBE": [0.08, 0.44, 8.3, 9.1, 9.6], "bonds_at_the_saddle": "Zr–C 3.12 Å", "log10_prefactor": 12.9}, {"step": "ZrCp2* → Zr(Cp)* + (Cp)*", "rev-vdW-DF2": [-0.43, 0.32, 9.6, 10.2, 10.7], "r²SCAN+rVV10": [-0.42, 0.37, 9.1, 9.8, 10.3], "optB88-vdW": [-0.47, 0.26, 10.3, 10.8, 11.1], "RPBE": [-0.78, 0.04, 12.6, 12.7, 12.7], "bonds_at_the_saddle": "Zr–C 4.22 Å", "log10_prefactor": 13.0}, {"step": "Zr(Cp)* → Zr(cyclo[CCHCHCHCH])* + H*", "rev-vdW-DF2": [0.56, 1.76, -4.6, -1.7, 0.4], "r²SCAN+rVV10": [0.59, 1.84, -5.6, -2.5, -0.3], "optB88-vdW": [0.58, 1.83, -5.4, -2.3, -0.1], "RPBE": [0.76, 1.98, -7.0, -3.6, -1.2], "bonds_at_the_saddle": "C–H 1.61 Å", "log10_prefactor": 13.8}, {"step": "Zr(cyclo[CCHCHCHCH])* → Zr* + cyclo[CCHCHCHCH]*", "rev-vdW-DF2": [1.69, 2.29, -10.9, -6.7, -3.7], "r²SCAN+rVV10": [1.77, 2.48, -12.9, -8.3, -5.1], "optB88-vdW": [1.63, 2.25, -10.5, -6.3, -3.4], "RPBE": [1.57, 2.3, -10.9, -6.7, -3.8], "bonds_at_the_saddle": "Zr–C 3.70 Å", "log10_prefactor": 13.5}, {"step": "Al* + (Cp)* → Al(Cp)*", "rev-vdW-DF2": [0.04, 0.65, 5.8, 7.0, 7.8], "r²SCAN+rVV10": [-0.01, 0.72, 5.1, 6.4, 7.3], "optB88-vdW": [0.07, 0.67, 5.6, 6.8, 7.7], "RPBE": [-0.08, 0.67, 5.6, 6.8, 7.7], "bonds_at_the_saddle": "Al–C 2.47 Å", "log10_prefactor": 12.7}, {"step": "Al(Cp)* → AlCp(g)", "rev-vdW-DF2": [1.79, 1.79, -2.1, 1.0, 3.2], "r²SCAN+rVV10": [2.12, 2.12, -5.6, -1.9, 0.7], "optB88-vdW": [1.7, 1.7, -1.2, 1.8, 3.8], "RPBE": [1.19, 1.19, 4.3, 6.3, 7.7], "log10_prefactor": 16.7}, {"step": "cyclo[CCHCHCHCH]* → cyclo[CCCHCHCH]* + H*", "rev-vdW-DF2": [-0.02, 0.97, 3.9, 5.4, 6.5], "r²SCAN+rVV10": [-0.03, 0.94, 4.2, 5.6, 6.7], "optB88-vdW": [0.04, 1.06, 2.9, 4.6, 5.8], "RPBE": [0.32, 1.26, 0.8, 2.8, 4.3], "bonds_at_the_saddle": "C–H 1.59 Å", "log10_prefactor": 14.0}, {"step": "CH3* → CH2* + H*", "times": "2", "rev-vdW-DF2": [-0.19, 1.27, -0.1, 2.0, 3.5], "r²SCAN+rVV10": [-0.21, 1.28, -0.2, 1.9, 3.4], "optB88-vdW": [-0.19, 1.35, -0.9, 1.3, 2.9], "RPBE": [-0.04, 1.44, -1.8, 0.6, 2.3], "bonds_at_the_saddle": "C–H 1.62 Å", "log10_prefactor": 13.2}, {"step": "CH2* → CH* + H*", "times": "2", "rev-vdW-DF2": [0.4, 1.18, 2.0, 3.9, 5.3], "r²SCAN+rVV10": [0.32, 1.28, 0.9, 3.1, 4.6], "optB88-vdW": [0.4, 1.22, 1.6, 3.6, 5.0], "RPBE": [0.58, 1.36, 0.1, 2.4, 4.0], "bonds_at_the_saddle": "C–H 1.75 Å", "log10_prefactor": 14.3}, {"step": "2 CH* → C2H2*", "times": "4/5", "rev-vdW-DF2": [-0.13, 0.97, 2.0, 3.8, 5.0], "r²SCAN+rVV10": [-0.02, 1.27, -1.2, 1.1, 2.8], "optB88-vdW": [-0.02, 1.03, 1.3, 3.3, 4.6], "RPBE": [-0.18, 0.96, 2.1, 3.9, 5.1], "bonds_at_the_saddle": "C–C 2.19 Å", "log10_prefactor": 12.3}, {"step": "C2H2* → CHC* + H*", "times": "4/5", "rev-vdW-DF2": [0.8, 1.63, -2.1, 0.7, 2.7], "r²SCAN+rVV10": [0.99, 1.89, -4.8, -1.6, 0.7], "optB88-vdW": [0.78, 1.61, -1.8, 0.9, 2.8], "RPBE": [0.84, 1.67, -2.4, 0.4, 2.4], "bonds_at_the_saddle": "C–H 1.92 Å", "log10_prefactor": 15.1}, {"step": "CHC* → C2* + H*", "times": "2/5", "rev-vdW-DF2": [0.36, 0.9, 5.0, 6.5, 7.5], "r²SCAN+rVV10": [0.37, 0.98, 4.1, 5.8, 6.9], "optB88-vdW": [0.32, 0.86, 5.4, 6.8, 7.8], "RPBE": [0.36, 0.92, 4.8, 6.3, 7.4], "bonds_at_the_saddle": "C–H 1.86 Å", "log10_prefactor": 14.4}, {"step": "CHC* + CH* → CHCHC*", "times": "2/5", "rev-vdW-DF2": [-0.54, 0.82, 3.9, 5.4, 6.5], "r²SCAN+rVV10": [-0.48, 0.86, 3.4, 5.1, 6.2], "optB88-vdW": [-0.48, 0.84, 3.6, 5.2, 6.3], "RPBE": [-0.64, 0.81, 3.9, 5.5, 6.5], "bonds_at_the_saddle": "C–C 2.09 Å", "log10_prefactor": 12.6}, {"step": "CHCHC* + C2* → CCHCHCC*", "times": "2/5", "rev-vdW-DF2": [-0.45, 1.0, 1.9, 3.8, 5.1], "r²SCAN+rVV10": [-0.57, 1.06, 1.3, 3.3, 4.7], "optB88-vdW": [-0.47, 1.03, 1.6, 3.5, 4.9], "RPBE": [-0.48, 1.1, 0.9, 2.9, 4.4], "bonds_at_the_saddle": "C–C 2.10 Å", "log10_prefactor": 12.6}, {"step": "CCHCHCC* + H* → CCHCHCHC*", "times": "2/5", "rev-vdW-DF2": [-0.2, 0.8, 4.2, 5.6, 6.7], "r²SCAN+rVV10": [-0.18, 0.96, 2.5, 4.3, 5.6], "optB88-vdW": [-0.2, 0.85, 3.7, 5.3, 6.4], "RPBE": [-0.32, 0.86, 3.6, 5.2, 6.3], "bonds_at_the_saddle": "C–H 1.52 Å", "log10_prefactor": 12.7}, {"step": "CCHCHCHC* → cyclo[CCCHCHCH]*", "times": "2/5", "rev-vdW-DF2": [-0.64, 0.34, 9.3, 10.0, 10.4], "r²SCAN+rVV10": [-0.59, 0.44, 8.2, 9.1, 9.6], "optB88-vdW": [-0.51, 0.4, 8.7, 9.4, 10.0], "RPBE": [-0.65, 0.3, 9.8, 10.3, 10.7], "bonds_at_the_saddle": "C–C 2.25 Å", "log10_prefactor": 13.0}, {"step": "2 H* → H2*", "times": "17/5", "note": "Its top is the highest of several saddles.", "rev-vdW-DF2": [0.5, 1.0, 2.9, 4.7, 6.0], "r²SCAN+rVV10": [0.6, 1.1, 1.8, 3.8, 5.2], "optB88-vdW": [0.48, 1.07, 2.1, 4.1, 5.5], "RPBE": [0.38, 1.03, 2.6, 4.5, 5.8], "bonds_at_the_saddle": "H–H 1.08 Å", "log10_prefactor": 13.5}, {"step": "H2* → H2(g)", "times": "17/5", "rev-vdW-DF2": [0.06, 0.06, 11.4, 11.4, 11.3], "r²SCAN+rVV10": [0.05, 0.05, 11.5, 11.4, 11.4], "optB88-vdW": [0.07, 0.07, 11.3, 11.3, 11.2], "RPBE": [-0.01, 0.0, 12.1, 11.9, 11.8], "log10_prefactor": 11.9}, {"step": "Zr* → Zr(s)", "reaction_energy_eV": {"rev-vdW-DF2": -0.55, "r²SCAN+rVV10": -0.43, "optB88-vdW": -0.56, "RPBE": -0.34}}, {"step": "2/3 Zr(s) + Al* → 1/3 Zr2Al3(s)", "times": "3/2", "reaction_energy_eV": {"rev-vdW-DF2": -0.89, "r²SCAN+rVV10": -1.02, "optB88-vdW": -0.87, "RPBE": -0.86}}, {"step": "1/3 Zr2Al3(s) + Al* → 2/3 ZrAl3(s)", "times": "3/2", "reaction_energy_eV": {"rev-vdW-DF2": -0.47, "r²SCAN+rVV10": -0.51, "optB88-vdW": -0.44, "RPBE": -0.42}}]}, {"dose": "AlH3(N(CH3)3)", "sum": "27/5 AlH3(N(CH3)3)(g) + 7/5 cyclo[CCCHCHCH]* → 7/5 AlCp(g) + 4 Al* + 27/5 N(CH3)3(g) + 67/10 H2(g)", "steps": [{"step": "AlH3(N(CH3)3)(g) → AlH3(N(CH3)3)*", "times": "27/5", "rev-vdW-DF2": [-1.72, 0.0, 4.9, 4.9, 4.9], "r²SCAN+rVV10": [-1.93, 0.0, 4.9, 4.9, 4.9], "optB88-vdW": [-1.66, 0.0, 4.9, 4.9, 4.9], "RPBE": [-0.9, 0.0, 4.9, 4.9, 4.9]}, {"step": "AlH3(N(CH3)3)* → AlH2(N(CH3)3)* + H*", "times": "27/5", "note": "Its top isn't a converged saddle, but is held where a learned potential's was.", "rev-vdW-DF2": [-0.1, 0.07, 12.0, 12.1, 12.2], "r²SCAN+rVV10": [-0.12, 0.08, 11.9, 12.0, 12.1], "optB88-vdW": [-0.06, 0.08, 11.9, 12.0, 12.1], "RPBE": [-0.13, 0.06, 12.1, 12.2, 12.3], "log10_prefactor": 12.7}, {"step": "AlH2(N(CH3)3)* → AlH(N(CH3)3)* + H*", "times": "4", "rev-vdW-DF2": [0.16, 0.36, 10.0, 10.7, 11.1], "r²SCAN+rVV10": [0.2, 0.43, 9.2, 10.0, 10.5], "optB88-vdW": [0.18, 0.37, 9.9, 10.5, 11.0], "RPBE": [0.14, 0.36, 10.0, 10.7, 11.1], "bonds_at_the_saddle": "Al–H 3.24 Å", "log10_prefactor": 13.8}, {"step": "AlH2(N(CH3)3)* → AlH2* + N(CH3)3*", "times": "7/5", "rev-vdW-DF2": [0.06, 0.63, 6.7, 7.9, 8.7], "r²SCAN+rVV10": [0.12, 0.77, 5.3, 6.7, 7.7], "optB88-vdW": [0.05, 0.6, 7.1, 8.2, 9.0], "RPBE": [0.08, 0.53, 7.9, 8.9, 9.6], "bonds_at_the_saddle": "Al–N 3.02 Å", "log10_prefactor": 13.5}, {"step": "AlH(N(CH3)3)* → Al(N(CH3)3)* + H*", "times": "4", "rev-vdW-DF2": [0.05, 0.37, 9.1, 9.8, 10.3], "r²SCAN+rVV10": [-0.02, 0.41, 8.6, 9.4, 9.9], "optB88-vdW": [0.08, 0.36, 9.2, 9.9, 10.4], "RPBE": [-0.07, 0.34, 9.4, 10.1, 10.5], "bonds_at_the_saddle": "Al–H 2.85 Å", "log10_prefactor": 13.0}, {"step": "Al(N(CH3)3)* → Al* + N(CH3)3*", "times": "4", "rev-vdW-DF2": [-0.34, 0.4, 9.4, 10.1, 10.6], "r²SCAN+rVV10": [-0.28, 0.57, 7.6, 8.6, 9.3], "optB88-vdW": [-0.35, 0.36, 9.8, 10.4, 10.8], "RPBE": [-0.18, 0.33, 10.2, 10.7, 11.1], "bonds_at_the_saddle": "Al–N 3.15 Å", "log10_prefactor": 13.6}, {"step": "N(CH3)3* → N(CH3)3(g)", "times": "27/5", "rev-vdW-DF2": [1.15, 1.15, 5.4, 7.3, 8.6], "r²SCAN+rVV10": [1.26, 1.26, 4.3, 6.4, 7.8], "optB88-vdW": [1.2, 1.2, 4.9, 6.9, 8.2], "RPBE": [0.39, 0.39, 13.0, 13.1, 13.1], "log10_prefactor": 17.4}, {"step": "AlH2* → AlH* + H*", "times": "7/5", "rev-vdW-DF2": [0.02, 0.26, 11.1, 11.6, 11.9], "r²SCAN+rVV10": [-0.04, 0.31, 10.6, 11.1, 11.5], "optB88-vdW": [0.05, 0.27, 10.9, 11.4, 11.7], "RPBE": [0.0, 0.27, 11.0, 11.5, 11.8], "bonds_at_the_saddle": "Al–H 3.15 Å", "log10_prefactor": 13.8}, {"step": "cyclo[CCCHCHCH]* + H* → cyclo[CCHCHCHCH]*", "times": "7/5", "rev-vdW-DF2": [0.02, 1.0, 2.6, 4.5, 5.8], "r²SCAN+rVV10": [0.03, 0.97, 2.9, 4.7, 6.0], "optB88-vdW": [-0.04, 1.03, 2.3, 4.2, 5.6], "RPBE": [-0.32, 0.94, 3.1, 4.9, 6.2], "bonds_at_the_saddle": "C–H 1.59 Å", "log10_prefactor": 13.2}, {"step": "cyclo[CCHCHCHCH]* + H* → (Cp)*", "times": "7/5", "rev-vdW-DF2": [-0.28, 0.95, 3.2, 4.9, 6.1], "r²SCAN+rVV10": [-0.3, 0.99, 2.8, 4.5, 5.8], "optB88-vdW": [-0.25, 1.07, 1.9, 3.8, 5.2], "RPBE": [-0.3, 1.12, 1.4, 3.4, 4.9], "bonds_at_the_saddle": "C–H 1.67 Å", "log10_prefactor": 13.2}, {"step": "AlH* + (Cp)* → AlH(Cp)*", "times": "7/5", "rev-vdW-DF2": [-0.21, 0.25, 9.7, 10.1, 10.4], "r²SCAN+rVV10": [-0.18, 0.33, 8.8, 9.4, 9.8], "optB88-vdW": [-0.2, 0.25, 9.6, 10.0, 10.4], "RPBE": [-0.18, 0.31, 9.0, 9.5, 9.9], "bonds_at_the_saddle": "Al–C 2.42 Å", "log10_prefactor": 12.3}, {"step": "AlH(Cp)* → Al(Cp)* + H*", "times": "7/5", "rev-vdW-DF2": [0.05, 0.19, 11.1, 11.4, 11.7], "r²SCAN+rVV10": [-0.01, 0.16, 11.3, 11.6, 11.8], "optB88-vdW": [0.09, 0.19, 11.1, 11.4, 11.7], "RPBE": [-0.1, 0.09, 12.1, 12.3, 12.4], "bonds_at_the_saddle": "Al–H 2.50 Å", "log10_prefactor": 13.1}, {"step": "Al(Cp)* → AlCp(g)", "times": "7/5", "values": "as above"}, {"step": "2 H* → H2*", "times": "67/10", "values": "as above"}, {"step": "H2* → H2(g)", "times": "67/10", "values": "as above"}]}]}, "competing_reactions": {"fastest_steps_of_each_reactant_and_ligand": {"Zr(CH3)2Cp2*": [{"step": "Zr(CH3)2Cp2* → Zr(CH3)2Cp2(g)", "rev-vdW-DF2": [0.76, 0.76, 11.0, 12.2, 13.0], "r²SCAN+rVV10": [0.85, 0.85, 9.9, 11.3, 12.3], "optB88-vdW": [0.83, 0.83, 10.2, 11.5, 12.4], "RPBE": [-0.2, 0.0, 13.0, 13.1, 13.1], "log10_prefactor": 18.8}, {"step": "Zr(CH3)2Cp2* → Zr(CH3)Cp2* + CH3*", "values": "as above"}, {"step": "Zr(CH3)2Cp2* → Zr(cyclo[CCHCHCHCH])(CH3)2(Cp)* + H*", "rev-vdW-DF2": [-0.36, 0.75, 6.2, 7.3, 8.1], "r²SCAN+rVV10": [-0.34, 0.85, 5.2, 6.5, 7.4], "optB88-vdW": [-0.39, 0.8, 5.7, 6.9, 7.7], "RPBE": [-0.06, 1.13, 2.2, 4.0, 5.3], "bonds_at_the_saddle": "C–H 1.42 Å", "log10_prefactor": 13.9}], "AlH3(N(CH3)3)*": [{"step": "AlH3(N(CH3)3)* → AlH2(N(CH3)3)* + H*", "values": "as above"}, {"step": "AlH3(N(CH3)3)* → AlH3* + N(CH3)3*", "rev-vdW-DF2": [-0.21, 0.71, 6.0, 7.2, 8.1], "r²SCAN+rVV10": [-0.21, 0.83, 4.6, 6.1, 7.1], "optB88-vdW": [-0.23, 0.71, 6.0, 7.2, 8.1], "RPBE": [-0.22, 0.58, 7.3, 8.3, 9.0], "bonds_at_the_saddle": "Al–N 3.17 Å", "log10_prefactor": 13.4}, {"step": "AlH3(N(CH3)3)* → AlH3(N(CH3)3)(g)", "rev-vdW-DF2": [1.72, 1.72, -0.4, 2.8, 4.9], "r²SCAN+rVV10": [1.93, 1.93, -2.5, 1.0, 3.4], "optB88-vdW": [1.66, 1.66, 0.4, 3.4, 5.4], "RPBE": [0.9, 0.9, 8.4, 10.0, 11.0], "log10_prefactor": 17.9}], "CH3*": [{"step": "CH3* → CH2* + H*", "values": "as above"}, {"step": "CH3* → CH3(g)", "rev-vdW-DF2": [2.19, 2.19, -6.6, -2.8, -0.2], "r²SCAN+rVV10": [2.03, 2.03, -5.0, -1.5, 1.0], "optB88-vdW": [2.19, 2.19, -6.7, -2.8, -0.2], "RPBE": [1.84, 1.84, -3.0, 0.2, 2.4], "log10_prefactor": 16.4}], "(Cp)*": [{"step": "(Cp)* → cyclo[CCHCHCHCH]* + H*", "rev-vdW-DF2": [0.28, 1.22, 1.5, 3.5, 4.9], "r²SCAN+rVV10": [0.3, 1.29, 0.8, 2.9, 4.4], "optB88-vdW": [0.25, 1.32, 0.5, 2.7, 4.2], "RPBE": [0.3, 1.41, -0.5, 1.8, 3.4], "bonds_at_the_saddle": "C–H 1.67 Å", "log10_prefactor": 14.2}], "N(CH3)3*": [{"step": "N(CH3)3* → N(CH3)3(g)", "values": "as above"}, {"step": "N(CH3)3* → CH3N(CH2)CH3* + H*", "rev-vdW-DF2": [-0.19, 1.46, -1.1, 1.3, 3.0], "r²SCAN+rVV10": [-0.2, 1.53, -1.9, 0.6, 2.4], "optB88-vdW": [-0.21, 1.51, -1.6, 0.9, 2.7], "RPBE": [-0.05, 1.56, -2.2, 0.4, 2.3], "bonds_at_the_saddle": "C–H 1.52 Å", "log10_prefactor": 14.1}]}, "the_precursor_alone": {"about": "One dose and purge of the precursor on the clean face at 400 °C, in rev-vdW-DF2's simulation.", "gases_given_off_less_taken_up_per_nm2": {"H2(g)": 3.7, "Zr(CH3)2Cp2(g)": -0.82}, "left_on_each_nm2": {"C*": 0.93, "Zr(cyclo[CCHCHCHCH])*": 0.5, "C2*": 0.43, "cyclo[CCCHCHCH]*": 0.4, "CCHCHCC*": 0.37, "Zr(Cp)*": 0.32}, "one_of_its_routes": "Zr(CH3)2Cp2(g) → Zr(Cp)* + cyclo[CCCHCHCH]* + 4 H2(g) + 2 C*", "steps": [{"step": "Zr(CH3)2Cp2(g) → Zr(CH3)2Cp2*", "values": "as above"}, {"step": "Zr(CH3)2Cp2* → Zr(CH3)Cp2* + CH3*", "values": "as above"}, {"step": "Zr(CH3)Cp2* → ZrCp2* + CH3*", "values": "as above"}, {"step": "ZrCp2* → Zr(Cp)* + (Cp)*", "values": "as above"}, {"step": "(Cp)* → cyclo[CCHCHCHCH]* + H*", "values": "as above"}, {"step": "cyclo[CCHCHCHCH]* → cyclo[CCCHCHCH]* + H*", "values": "as above"}, {"step": "CH3* → CH2* + H*", "times": "2", "values": "as above"}, {"step": "CH2* → CH* + H*", "times": "2", "values": "as above"}, {"step": "CH* → C* + H*", "times": "2", "rev-vdW-DF2": [0.66, 1.62, -3.1, -0.2, 1.7], "r²SCAN+rVV10": [0.78, 1.88, -5.8, -2.5, -0.2], "optB88-vdW": [0.62, 1.62, -3.0, -0.2, 1.8], "RPBE": [0.76, 1.75, -4.4, -1.4, 0.8], "bonds_at_the_saddle": "C–H 1.59 Å", "log10_prefactor": 14.0}, {"step": "2 H* → H2*", "times": "4", "values": "as above"}, {"step": "H2* → H2(g)", "times": "4", "values": "as above"}]}, "by_thermodynamics": {"about": "Each reactant's most favourable overall reaction by itself or with the film, whatever its rate, among the calculated solids and this network's gases, by rev-vdW-DF2's free energy at 300 °C.", "Zr(CH3)2Cp2": {"reaction": "44/13 ZrAl3(s) + Zr(CH3)2Cp2(g) → 33/13 Al4C3(s) + 57/13 ZrC(s) + 8 H2(g)", "electronic energy, and free energy at 200, 300 and 400 °C with each gas at 1 bar, in eV": {"rev-vdW-DF2": [-3.85, -8.98, -9.66, -10.37], "r²SCAN+rVV10": [-4.11, -9.24, -9.92, -10.63], "optB88-vdW": [-5.34, -10.47, -11.15, -11.86], "RPBE": [0.51, -4.62, -5.3, -6.01]}, "agreement": "The functionals agree on the sign at 300 °C, where they differ by up to 5.85 eV, or 65% of its mean size."}, "AlH3(N(CH3)3)": {"reaction": "12/13 ZrAl3(s) + AlH3(N(CH3)3)(g) → 9/13 Al4C3(s) + AlN(s) + 12/13 ZrC(s) + 6 H2(g)", "electronic energy, and free energy at 200, 300 and 400 °C with each gas at 1 bar, in eV": {"rev-vdW-DF2": [-2.7, -6.27, -6.79, -7.33], "r²SCAN+rVV10": [-2.85, -6.42, -6.94, -7.49], "optB88-vdW": [-3.21, -6.78, -7.3, -7.84], "RPBE": [-1.3, -4.87, -5.4, -5.94]}, "agreement": "The functionals agree on the sign at 300 °C, where they differ by up to 1.90 eV, or 29% of its mean size."}}, "decomposition_in_the_gas": {"method": "Single points in Gaussian bases in our DFT code, on PBE0-D3(BJ) structures, for the single steps that a search with the learned potential OrbMol-v2 found likeliest. Saddles have transition-state theory's rates, and bonds that break without one a ceiling, from rejoining at every collision. The rates are for 10 Pa of the vapour in 100 Pa of N2, and are forward ones alone, so less is lost where the products rejoin. Surfaces, chains and routes of several steps aren't counted, and can be far faster. Against 5 measured rates of silanes' and aluminium alkyls' eliminations at high pressure, the rates were off by a mean factor of 18.1 in ωB97M-V, 19.8 in PBE0-D3(BJ) and 86.0 in r²SCAN-D4. As free-energy barriers, in ωB97M-V, 8 differences between them of over 0.2 eV (0.68 on average) were 29% off, and 100% had the right sign. So ωB97M-V missed our pass mark (tenfold, with differences under 50% off and 85% right in sign). No transition metal's rate was checked, nor the slowing at low pressure. These rates aren't in the simulation.", "Zr(CH3)2Cp2": {"fastest_at_400_°C": "Zr(CH3)2Cp2 → Zr(CH2)Cp2 + CH4", "doubts": ["Some of these results are doubtful; see the notes after them."], "log10 of the calculated channels' forward rate per second at 200, 300 and 400 °C": {"ωB97M-V": [-6.9, -3.5, -1.0], "PBE0-D3(BJ)": [-4.8, -1.8, 0.4], "r²SCAN-D4": [-4.4, -1.5, 0.7], "ωB97M(2)": [-5.5, -2.4, -0.2]}, "notes_on_the_results": {"doubts": ["The total lacks Zr(CH3)2Cp2 → ZrCp2 + C2H6, which has no rate but may be faster."]}}, "AlH3(N(CH3)3)": {"fastest_at_400_°C": "AlH3(N(CH3)3) → AlH3 + N(CH3)3", "log10 of a ceiling on the calculated channels' forward rate per second at 200, 300 and 400 °C": {"ωB97M-V": [2.3, 4.2, 5.3], "PBE0-D3(BJ)": [2.3, 4.2, 5.3], "r²SCAN-D4": [2.0, 4.1, 5.2], "ωB97M(2)": [2.2, 4.2, 5.3], "CCSD(T)": [2.1, 4.1, 5.3]}}}}, "simulated_growth": {"about": "Simulated every 25 °C. Growth is the metal's atoms a nm² in the last cycle, and counts from 0.15. It's unlimited, as in chemical vapour deposition, if it's over 30 or if a dose of the precursor by itself still deposits over a quarter as much after 200 to 1,900 s of it, on the shared steps, which lack any traps or routes that this cycle's add. That deposit may then still be changing, by tenfold or more. What one reactant deposits otherwise is named at about that share, and etching is a net loss of the metal. Such rates assume an endless supply of gas. Self-limited growth needn't be saturated, since the cycle may clear the residues that stop a reactant by itself. A window is where growth is self-limited, the metal's share of the deposit is within 9 at.% of the film's, the precursor doesn't go on depositing with its residues, and no foreign solid is named. One is named only if it's favoured at the end of every dose (in unlimited growth, of the precursor's), among the elements and the incomplete set of compounds, nearly all binary, that were calculated. The face also has to hold over one atom a nm² of each of its foreign elements, even if only in whole ligands, so a solid may be favoured within a window too. Of several, the one that gains most for each of its atoms is named, though another may be more stable. All four functionals put every checked deposition from a halide, a carbonyl or RuO4 too far uphill, by about half of its enthalpy's mean size, so a lack of growth, or etching, may be false even where they agree.", "doubt": "The precursor's carbon has no sink in the model's main runs, so any that stays shuts the face, and limits the growth by assumption. A lack of deposition by the precursor alone, or a window's upper end, is therefore no sign that it's stable. In the other limit, if its carbon can also become graphite with no barrier, which may be too easy, the precursor alone first goes on depositing at 500 °C in rev-vdW-DF2. Only bare C atoms and chains become graphite, so any other fragments can jam the face, and delay that by over 100 K.", "rev-vdW-DF2": {"outcomes": {"50 °C": "the cycles deposit an excess of the co-reactant's metal; the co-reactant by itself, from the clean face, goes on depositing its own metal", "75 to 150 °C": "the cycles deposit an excess of the co-reactant's metal, with solid Al4C3 favoured; the co-reactant by itself, from the clean face, goes on depositing its own metal", "175 to 425 °C": "the cycles deposit an excess of the co-reactant's metal; the co-reactant by itself, from the clean face, goes on depositing its own metal", "450 °C": "the cycles deposit an excess of the co-reactant's metal, with solid Al4C3 favoured; the co-reactant by itself, from the clean face, goes on depositing its own metal", "475 to 525 °C": "the cycles deposit an excess of the co-reactant's metal, off the film's composition, with solid Al4C3 favoured; the co-reactant by itself, from the clean face, goes on depositing its own metal", "550 to 650 °C": "the cycles deposit an excess of the co-reactant's metal, off the film's composition; the co-reactant by itself, from the clean face, goes on depositing its own metal"}, "°C": [100, 150, 200, 250, 300, 350, 400], "Zr in a cycle": [0, 0, 0, 0, 0, 0, 0], "Al in a cycle": [9600, 150000, 1200000, 5200000, 11000000, 11000000, 11000000], "Zr from the precursor alone, with no sink for its carbon": [0, 0, 0, 0, 0, 0, 0], "Zr from the precursor alone, if its residues can form solids, and its carbon graphite, with no barrier": [0, 0, 0, 0, 0, 0, 0], "atoms from AlH3(N(CH3)3) alone, in one dose after a long exposure of the clean face": [12000, 170000, 1200000, 5200000, 11000000, 11000000, 11000000], "C left in broken ligands by its first dose": [1.0, 3.5, 5.2, 5.2, 5.5, 6.9, 8.2]}, "r²SCAN+rVV10": {"outcomes": {"50 to 75 °C": "the cycles deposit an excess of the co-reactant's metal; the co-reactant by itself, from the clean face, goes on depositing its own metal", "100 to 250 °C": "the cycles deposit an excess of the co-reactant's metal, with solid Al4C3 favoured; the co-reactant by itself, from the clean face, goes on depositing its own metal", "275 to 500 °C": "the cycles deposit an excess of the co-reactant's metal; the co-reactant by itself, from the clean face, goes on depositing its own metal", "525 °C": "the cycles deposit an excess of the co-reactant's metal, with solid Al4C3 favoured; the co-reactant by itself, from the clean face, goes on depositing its own metal", "550 to 600 °C": "the cycles deposit an excess of the co-reactant's metal, off the film's composition, with solid Al4C3 favoured; the co-reactant by itself, from the clean face, goes on depositing its own metal", "625 to 650 °C": "the cycles deposit an excess of the co-reactant's metal, off the film's composition; the co-reactant by itself, from the clean face, goes on depositing its own metal"}, "°C": [100, 150, 200, 250, 300, 350, 400], "Zr in a cycle": [0, 0, 0, 0, 0, 0, 0], "Al in a cycle": [380, 9700, 130000, 1000000, 4200000, 10000000, 11000000], "Zr from the precursor alone, with no sink for its carbon": [0, 0, 0, 0, 0, 0, 0], "Zr from the precursor alone, if its residues can form solids, and its carbon graphite, with no barrier": [0, 0, 0, 0, 0, 0, 0], "atoms from AlH3(N(CH3)3) alone, in one dose after a long exposure of the clean face": [490, 13000, 150000, 1000000, 4200000, 10000000, 11000000], "still_changing_in_the_last_cycle": "100 °C", "C left in broken ligands by its first dose": [0.16, 4.3, 5.9, 6.2, 6.3, 6.7, 7.4]}, "optB88-vdW": {"outcomes": {"50 °C": "the cycles deposit an excess of the co-reactant's metal; the co-reactant by itself, from the clean face, goes on depositing its own metal", "75 to 200 °C": "the cycles deposit an excess of the co-reactant's metal, with solid Al4C3 favoured; the co-reactant by itself, from the clean face, goes on depositing its own metal", "225 to 450 °C": "the cycles deposit an excess of the co-reactant's metal; the co-reactant by itself, from the clean face, goes on depositing its own metal", "475 to 525 °C": "the cycles deposit an excess of the co-reactant's metal, off the film's composition, with solid Al4C3 favoured; the co-reactant by itself, from the clean face, goes on depositing its own metal", "550 to 650 °C": "the cycles deposit an excess of the co-reactant's metal, off the film's composition; the co-reactant by itself, from the clean face, goes on depositing its own metal"}, "°C": [100, 150, 200, 250, 300, 350, 400], "Zr in a cycle": [0, 0, 0, 0, 0, 0, 0], "Al in a cycle": [470, 10000, 100000, 640000, 3000000, 7700000, 11000000], "Zr from the precursor alone, with no sink for its carbon": [0, 0, 0, 0, 0, 0, 0], "Zr from the precursor alone, if its residues can form solids, and its carbon graphite, with no barrier": [0, 0, 0, 0, 0, 0, 0], "atoms from AlH3(N(CH3)3) alone, in one dose after a long exposure of the clean face": [570, 10000, 100000, 640000, 3000000, 7700000, 11000000], "C left in broken ligands by its first dose": [0.1, 2.2, 5.0, 6.0, 6.3, 6.7, 8.0]}, "RPBE": {"outcomes": {"50 to 650 °C": "the cycles deposit an excess of the co-reactant's metal; the co-reactant by itself, from the clean face, goes on depositing its own metal"}, "°C": [100, 150, 200, 250, 300, 350, 400], "Zr in a cycle": [0, 0, 0, 0, 0, 0, 0], "Al in a cycle": [300, 5400, 50000, 300000, 1200000, 3200000, 5900000], "Zr from the precursor alone, with no sink for its carbon": [0, 0, 0, 0, 0, 0, 0], "Zr from the precursor alone, if its residues can form solids, and its carbon graphite, with no barrier": [0, 0, 0, 0, 0, 0, 0], "atoms from AlH3(N(CH3)3) alone, in one dose after a long exposure of the clean face": [300, 5400, 50000, 300000, 1200000, 3200000, 5900000], "C left in broken ligands by its first dose": [0, 0, 0, 0, 0, 0, 0]}, "rev-vdW-DF2, if every adsorbate crowds every other": {"50 °C": "the cycles deposit an excess of the co-reactant's metal; the co-reactant by itself, from the clean face, goes on depositing its own metal", "75 to 200 °C": "the cycles deposit an excess of the co-reactant's metal, with solid Al4C3 favoured; the co-reactant by itself, from the clean face, goes on depositing its own metal", "225 to 650 °C": "the cycles deposit an excess of the co-reactant's metal; the co-reactant by itself, from the clean face, goes on depositing its own metal"}}, "one_simulated_cycle": {"about": "Cycle 100 of rev-vdW-DF2's simulation at 400 °C, on each nm². Only the largest amounts are given.", "doses": [{"dose": "Zr(CH3)2Cp2", "gases_given_off_less_taken_up": {"H2(g)": 0.14}, "left_after_its_purge": {"Al*": 10, "Zr(cyclo[CCHCHCHCH])*": 1.7, "Zr(Cp)*": 0.56}, "change_in_solids": {"Al(s)": 0.054}}, {"dose": "AlH3(N(CH3)3)", "gases_given_off_less_taken_up": {"H2(g)": 16000000, "AlH3(N(CH3)3)(g)": -11000000, "N(CH3)3(g)": 11000000, "AlH3(g)": 14, "AlH2(CH3)(g)": 0.03, "CH4(g)": 0.0096, "CH3NCH2(g)": 0.0083}, "left_after_its_purge": {"Al*": 10, "Zr(cyclo[CCHCHCHCH])*": 1.4, "Zr(Cp)*": 0.79}, "change_in_solids": {"Al(s)": 11000000}}]}, "simulated_window_up_to_400_°C": {"rev-vdW-DF2": "none", "r²SCAN+rVV10": "none", "optB88-vdW": "none", "RPBE": "none", "agreement": "No functional has one.", "rev-vdW-DF2, if every adsorbate crowds every other": "none"}}